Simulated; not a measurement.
{"formula": "LaAlH6", "space_group": "R-3m", "property": "surface energy and band edges", "of": {"face": "(1 0 -1 0)", "termination": "H, with 2 H at 0.66 Å and LaAl at 1.33 Å beneath it as cut"}, "method": {"name": "r²SCAN on a slab, with HSE06 for the band edges that are marked so", "program": "dft", "known_error": "In our tests on ten faces, ionisation energies were on average 0.4 eV off in HSE06 and 0.8 in r²SCAN, and up to 1.1 and 1.7 too low (MgO), and seven faces' affinities 0.3 and 0.4 eV off on average, and up to 0.9 and 1.2; the surface energy is untested."}, "notes": ["The band edges are the crystal's own, and leave out the face's states in the gap.", "The cut isn't flat, but goes round some atoms.", "The cut breaks 19.5 La–H (2.44 Å) bonds per nm², for the two new faces together.", "The slab is bare and stoichiometric. A learned potential (PET-OMat) chose its cut and starting positions, from which r²SCAN relaxed it, with its middle held. A reconstruction may have been missed.", "The remaining notes are on the crystal's structure and ground state.", "The gap in r²SCAN is typically 20 to 30% too narrow, by our tests."], "structure": {"cell": {"a": 6.522, "c": 6.298}, "sites": [["La", "3a", 0, 0, 0], ["Al", "3b", 0, 0, 0.5], ["H", "18h", 0.1175, 0.8825, 0.6741]], "relaxed_in": "r²SCAN", "starting_structure": "a calculated one from the Materials Project", "slab": {"atoms": 72, "thickness_A": 16.9, "surface_cell": {"a": 6.3, "b": 6.52, "gamma": 90.0}}}, "values": {"surface_energy_J_per_m2": 0.62, "ionisation_energy_eV": 6.09, "electron_affinity_eV": 3.14, "ionisation_energy_hse06_eV": 6.43, "electron_affinity_hse06_eV": 3.07, "gap_at_face_eV": 2.7, "filled_surface_states_above_valence_top_eV": 0.25, "tensile_surface_stress_averaged_over_directions_N_per_m": 0.8, "outer_atoms_move_out_from_slab_middle_A": {"H": 0.03}}, "ground_state": {"method": "r²SCAN", "program": "dft", "energy_above_hull_meV_per_atom": 0, "magnetic_order": "none"}, "run_times": {"this_property": ["The learned potential PET-OMat, first guess at the structure, which DFT may not use (8 atoms): 12 s on 4 vCPUs (AMD EPYC).", "The learned potential PET-OMat, screening and relaxations of candidate slabs, 3 runs (at most 128 atoms): from 65 s (1 face) to 14 min (13 faces) on 16 vCPUs (AMD EPYC), summing to 16 min.", "r²SCAN relaxation in a fixed cell (32 atoms, 12 k-points, cell with vacuum, 4 steps): 11 s on 4 vCPUs (Intel Xeon 6975P-C).", "r²SCAN relaxation in a fixed cell (48 atoms, 9 k-points, cell with vacuum, 5 steps): 13 s on 16 vCPUs (Intel Xeon).", "r²SCAN single point, 4 runs: from 3 s (8 atoms, 160 k-points) to 28 s (48 atoms, 16 k-points, cell with vacuum) on 4 vCPUs, summing to 62 s.", "r²SCAN relaxation in a fixed cell, 6 runs (cell with vacuum): from 7 s (32 atoms, 12 k-points, 5 steps) to 25 s (72 atoms, 9 k-points, 4 steps) on 16 vCPUs (Intel Xeon), summing to 1.8 min.", "r²SCAN single point, 4 runs (cell with vacuum): from 9 s (48 atoms, 20 k-points) to 23 s (72 atoms, 16 k-points) on 16 vCPUs (Intel Xeon), summing to 66 s.", "r²SCAN single point, 7 runs: from 11 s (8 atoms, 180 k-points) to 33 s (32 atoms, 20 k-points, cell with vacuum) on 4 vCPUs (Intel Xeon), summing to 2.5 min.", "r²SCAN single point with band energies, 4 runs (cell with vacuum): from 27 s (48 atoms, 20 k-points, bands at 46 k-points) to 49 s (72 atoms, 16 k-points, bands at 16 k-points) on 16 vCPUs (Intel Xeon), summing to 2.5 min.", "r²SCAN single point with band energies, 2 runs (8 atoms, bands at 1 k-point): 6 s (128 k-points) and 6 s (5×5×5 k-mesh) on 4 vCPUs (Intel Xeon).", "HSE06 single point with band energies (8 atoms, 128 k-points, bands at 4 k-points): 8 s on 16 vCPUs (AMD EPYC).", "HSE06 single point, 4 runs (cell with vacuum): from 18 s (32 atoms, 9 k-points) to 45 s (48 atoms, 4 k-points) on 16 vCPUs (Intel Xeon), summing to 1.9 min.", "Together these used 6.6 vCPU-hours.", "These runs were for 4 cuts of its faces together."]}}